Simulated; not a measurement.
{"subject": "Segregation of Zn in place of Si to the (011) twin boundary of NiSi (MnP type)", "series": ["Guests in place of Si at the (011) twin boundary of NiSi (MnP type), in which the guest changes", "Zn in place of Si at the grain boundaries of NiSi (MnP type), in which the boundary changes"], "method": "Plane-wave PAW r²SCAN in our DFT code, at a cutoff of 480 eV, with no spin–orbit coupling, zero-point energy or entropy. The periodic cell has 160 sites and one guest for every 0.66 nm² of the boundary, 8.3 Å from its images. Its size is fixed, and its second boundary, whose atoms are held, is 14.4 Å away. The learned potential PET-MAD proposed forms at the boundary from 20 starts. r²SCAN relaxed 2 of those forms, mostly the likeliest to be lowest. The perfect crystal, in a cell of 96 sites, was searched likewise. Throughout, the perfect crystal included, the guest replaces one Si atom. It may prefer another sort of site, which isn't compared here. A guest beside a vacancy wasn't tried, and a large one may lie lower there. Relaxations ran to 0.015 eV/Å, looser than the program's default, on 6 k-points with a Gaussian smearing of 0.25 eV. Each energy is a single point on 31 k-points, at a smearing of 0.15 eV, with a search for lower electronic states, extrapolated to no smearing. In those the program solves a few k-points and interpolates to the rest, which isn't its default, and the search's trials take a coarser mesh. The other cells' meshes are about as dense. The other methods are such single points on r²SCAN's lowest structures, scaled to their own volume of NiSi: PBEsol (360 eV, lengths × 0.9978) and RPBE (360 eV, lengths × 1.0162). Neighbours are an element's atoms up to 1.25 times as far as its nearest. A segregation energy is a form's energy less that of the guest's lowest form in the perfect crystal, so a negative one means that the boundary binds it. Whether the guest would dissolve or precipitate isn't tested.", "known_errors": "In our tests on 6 cases in conducting compounds, twice the area moved the lowest segregation energy by 0.03 eV on average (3% of the mean size, and at most 0.05 eV), and the change in the work of separation by 0.02 eV on average (2% of the mean size, and at most 0.03 eV). Harder searches on other potentials found a form over 0.05 eV lower, in the bulk or at the boundary, in 1 of 20 random cases, and on the faces in 1 of 20. The wider cells were of NiAl, RuAl and TiN, the searches were in those, ZrN and TaN, and neither had a silicide or an antisite.", "lab_check": "Too few measurements could be compared to pass or fail our segregation energies in conducting compounds. Against the only one, a loosely measured free energy in NiAl, r²SCAN bound the guest too strongly, by 438% of the measured size.", "clean_boundary": {"method": "r²SCAN", "crystal": "MnP type", "disorientation_deg": 62.13, "energy_J_m2": 0.279, "excess_volume_A": 0.04, "work_of_separation_J_m2": 3.16, "roomiest_hole_radius_A": 1.95, "roomiest_hole_radius_in_the_bulk_A": 1.93, "repeat_in_coincidence_cells": 1, "found_by": "A search of 854 trials on interatomic potentials, ranked by the learned PET-MAD, varied the grains' slide, the boundary's number of atoms and its repeat, at the crystal's composition. r²SCAN relaxed the lowest candidates, and this is the lowest of those that ended soundly, or the simplest that ties with it."}, "in_the_perfect_crystal": [{"form": "in place of Si", "r²SCAN": {"site_without_the_guest": {"neighbours": "6 Ni at a mean 2.34 Å and 4 Si at a mean 2.91 Å", "Voronoi_volume_A3": 12.3}, "guest_to_neighbours_A": {"Ni": [2.38, 2.41, 2.41, 2.44, 2.44, 2.49], "Si": [2.65, 2.65, 3.04, 3.08, 3.23, 3.24]}, "guest_Voronoi_volume_A3": 13.2, "largest_move_of_the_host_A": 0.14, "guest_Bader_charge_e": 0.34}}], "at_the_boundary": [{"form": "in place of Si, 0.9 Å from the plane", "such_places_per_nm2": 12.05, "r²SCAN": {"site_without_the_guest": {"neighbours": "6 Ni at a mean 2.34 Å and 3 Si at a mean 2.78 Å", "Voronoi_volume_A3": 12.4}, "guest_to_neighbours_A": {"Ni": [2.38, 2.43, 2.43, 2.44, 2.45, 2.49], "Si": [2.61, 2.62, 3.12, 3.22, 3.24]}, "guest_Voronoi_volume_A3": 13.3, "largest_move_of_the_host_A": 0.14, "guest_Bader_charge_e": 0.32, "segregation_energy_eV": 0.09}}, {"form": "in place of Si, 2.0 Å from the plane", "such_places_per_nm2": 12.05, "r²SCAN": {"site_without_the_guest": {"neighbours": "6 Ni at a mean 2.33 Å and 3 Si at a mean 2.82 Å", "Voronoi_volume_A3": 12.2}, "guest_to_neighbours_A": {"Ni": [2.32, 2.33, 2.39, 2.42, 2.5, 2.56], "Si": [2.63, 2.75, 3.01, 3.22, 3.24]}, "guest_Voronoi_volume_A3": 13.2, "largest_move_of_the_host_A": 0.14, "guest_Bader_charge_e": 0.32, "segregation_energy_eV": 0.11}}], "lowest_form": {"segregation_energy_eV": {"r²SCAN": 0.09, "PBEsol": 0.09, "RPBE": 0.08}, "agreement": "The methods agree on the sign. In r²SCAN, PBEsol and RPBE the guest prefers the bulk. They span 0.01 eV, or 11% of the largest.", "second_code": "On the same structures and the relaxations' k-points, VASP's r²SCAN differs from our DFT code's by -0.015 eV, or 16.7% of the value."}, "cohesion": {"method": "The cell is parted at the weakest cut that was found for the clean boundary (others may be as weak) by 13 Å of vacuum, with a dipole correction, and relaxed. The change in the work of separation is the guest's energy on the faces less that in its lowest form at the boundary (Rice and Wang's measure), so a positive one strengthens it and a negative one embrittles it. This is ideal brittle parting, with no plasticity, and it matters only as far as the guest gathers there. r²SCAN relaxed 3 of the potential's forms on the faces.", "lab_check": "Too few measurements could be compared to pass or fail our changes to cohesion in conducting compounds. r²SCAN had the right sign for 0 of 2 guests that mechanical tests find to strengthen NiAl's boundaries, or for 2 of 2 with the guest left where the cut finds it. No other compound was checked.", "with_the_guest_in_its_lowest_form_on_or_just_under_either_face": {"form": "in place of Si, in the outermost plane of a face that ends in Si", "r²SCAN": {"site_without_the_guest": {"neighbours": "4 Ni at a mean 2.29 Å and 1 Si at a mean 2.49 Å"}, "guest_to_neighbours_A": {"Ni": [2.35, 2.4, 2.43, 2.46], "Si": [2.55]}, "largest_move_of_the_host_A": 0.1, "guest_Bader_charge_e": 0.3, "change_in_work_function_eV": -0.27, "segregation_energy_eV": -0.34}, "change_in_work_of_separation_eV_per_guest": {"r²SCAN": -0.43, "PBEsol": -0.47, "RPBE": -0.49}, "at_this_coverage": {"r²SCAN": {"J_m2": -0.1, "percent_of_the_clean_work": -3.3}}, "agreement": "The methods agree on the sign. In r²SCAN, PBEsol and RPBE it lowers the work of separation of the boundary. They span 0.06 eV, or 12% of the largest."}, "with_the_guest_left_where_that_cut_finds_it": "the same form"}, "structure": {"about": "The lowest form at the boundary, relaxed in r²SCAN, in Å, from the guest outwards. The boundary is normal to z.", "cell": [[5.111, 6.496, 0.0], [-5.111, 6.496, 0.0], [0.0, 0.0, 28.746]], "atoms": "Zn 0.00 0.00 0.00; Ni 1.70 1.28 1.07; Ni -1.02 0.31 -2.19; Ni 1.62 -0.25 -1.80; Ni -0.93 1.97 1.09; Ni 1.69 -1.38 1.12; Ni -0.95 -2.06 1.03; Si -1.76 -0.03 1.92; Si -1.89 -1.54 -0.95; Si -2.45 1.67 -0.94; Si 2.60 1.64 -0.95; Si 0.01 -1.62 -2.80; Si 0.76 3.19 0.08; Si 0.08 -1.52 2.94; Si 0.78 -3.24 0.07; Si 0.69 1.63 -2.84; Si 0.63 1.71 2.95; Ni -0.85 3.02 -1.67; Si 3.18 -1.56 -0.92; Ni -3.46 1.25 1.02; Ni -3.46 -1.35 1.00; Si 3.36 -0.02 1.96; Ni -3.54 -0.23 -1.69; Ni -0.87 -3.49 -1.64; Ni 1.69 -2.94 -2.06; Ni 1.71 -0.20 3.67; Ni -0.87 0.33 4.09; Ni 1.67 3.56 -2.05; Si 2.51 3.22 1.98; Si 2.53 -3.27 1.98; Si 2.57 0.01 -3.82; Si -2.59 0.01 -3.82; Ni 4.17 0.32 -2.07; Ni -0.89 4.52 1.01; Ni -0.89 -4.60 0.99; Ni -0.89 1.31 -4.62; Ni -0.97 3.04 3.72; Ni -3.40 -0.20 3.68; Si 5.09 -0.02 0.05; Ni -0.96 -3.44 3.68; Ni -0.95 -1.35 -4.89; Ni 1.61 -1.95 -4.58; Ni 1.61 -2.90 4.08; Si -1.83 -3.25 -3.76; Si -1.82 3.25 -3.78; Si -1.85 -1.59 4.85; Ni 1.68 1.90 -4.92; Si 0.02 4.88 -2.83; Si 0.70 -4.85 -2.83; Si 0.65 -4.79 2.96; Ni 1.61 3.58 4.09; Si -2.53 1.66 4.85; Si 2.59 1.66 4.84; Si 0.73 -0.05 -5.69; Si 0.09 4.95 2.97; Si 0.74 0.02 5.78; Ni 4.25 0.34 4.09; Si 3.26 -1.58 4.85; Ni -3.51 -1.95 -4.59; Ni -3.44 1.90 -4.92; Si -0.01 3.19 -5.70; Si -0.01 -3.29 -5.69; Si 0.00 -3.23 5.79; Si 0.00 3.27 5.81; Ni -0.94 1.31 6.60; Ni -0.87 -5.18 -4.59; Ni 1.68 -1.93 6.60; Si -1.84 1.58 -6.68; Ni -0.87 -1.34 6.93; Ni -0.95 5.14 -4.92; Si -4.39 -0.05 -5.70; Si -4.37 0.02 5.79; Si -2.55 -1.68 -6.66; Si 2.56 -1.68 -6.66; Ni 1.61 1.90 6.92; Ni -0.88 -0.37 -7.44; Si 3.28 1.58 -6.67; Ni -3.43 -1.93 6.60; Ni 1.68 0.21 -7.77; Ni -3.50 1.90 6.93; Si 2.56 -0.04 7.71; Si -2.55 -0.04 7.71; Ni 1.60 2.88 -7.44; Ni -0.95 -3.03 -7.78; Ni 1.60 -3.62 -7.44; Ni -0.94 -5.18 6.60; Ni -3.44 0.21 -7.78; Si -1.82 3.20 7.71; Ni 4.23 -0.37 -7.44; Si -1.82 -3.29 7.70; Ni -0.95 3.46 -7.78; Ni -0.87 5.15 6.93; Si 0.00 1.51 -8.58; Si 0.73 -1.73 -8.58; Si 0.01 1.58 8.67; Si 0.73 -1.67 8.67; Ni -0.95 -0.37 9.45; Si -1.84 -0.14 -9.52; Si 0.73 4.76 -8.58; Ni 1.61 0.22 9.79; Si 0.00 -4.98 -8.58; Si 0.73 4.83 8.68; Si 0.01 -4.92 8.68; Ni 1.69 2.88 9.45; Si 3.27 -0.14 -9.52; Ni 1.69 -3.62 9.45; Ni -0.87 -3.03 9.79; Ni 4.16 -0.37 9.45; Si -2.54 3.11 -9.52; Si 2.57 3.11 -9.52; Ni -3.50 0.21 9.79; Ni -0.87 3.46 9.79; Ni 1.60 1.18 -10.30; Ni -0.87 -2.06 -10.30; Si -1.82 1.51 10.59; Ni -0.97 1.73 -10.68; Ni 1.70 -1.52 -10.68; Ni -3.51 1.18 -10.30; Si 2.55 -1.73 10.59; Si -2.56 -1.73 10.59; Si 3.29 1.51 10.59; Ni -0.88 4.43 -10.30; Ni -3.41 -1.52 -10.68; Si 0.08 -0.19 -11.41; Si 0.02 -0.14 11.53; Ni -0.97 -4.76 -10.68; Si 0.66 3.06 -11.41; Si 0.66 -3.44 -11.41; Si 0.71 3.11 11.53; Si 0.71 -3.38 11.53; Ni 1.68 1.18 12.31; Ni -0.95 -2.06 12.31; Si -1.79 -1.72 -12.42; Si 2.52 1.53 -12.42; Si -2.59 1.53 -12.42; Ni -3.43 1.18 12.31; Ni -0.85 1.73 12.69; Ni 1.58 -1.52 12.69; Si 3.32 -1.72 -12.42; Si 0.08 6.31 -11.41; Ni -0.95 4.43 12.31; Si 0.02 6.36 11.53; Ni -3.53 -1.52 12.69; Ni -0.91 0.25 -13.37; Ni 1.64 -0.39 -13.37; Si -1.90 -0.19 13.42; Ni -0.85 -4.76 12.69; Ni -0.91 2.85 -13.37; Ni 1.64 -3.00 -13.37; Si 3.21 -0.19 13.42; Ni -3.47 -0.39 -13.37; Ni -0.91 -3.64 -13.37; Ni 1.64 3.50 -13.37; Si -2.48 3.06 13.42; Si 2.63 3.06 13.42; Ni 4.20 0.25 -13.37; Si 0.77 1.53 -14.32; Si -0.03 -1.72 -14.32; Si -0.03 4.78 -14.32; Si 0.77 -4.97 -14.32"}, "run_times": ["relaxations with the learned potential PET-MAD, which propose the guest's sites, 3 runs (96 to 160 atoms): 66 to 94 s each on 16 vCPUs (AMD EPYC, Intel Xeon).", "r²SCAN relaxation in our DFT code, 6 runs (96 to 160 atoms): 90 to 330 s each on 8 vCPUs (AMD EPYC, AMD EPYC 9755).", "r²SCAN single point, with a search for lower electronic states, in our DFT code, 2 runs (96 atoms): 336 to 406 s each on 8 vCPUs (AMD EPYC).", "PBEsol stresses of the perfect crystal, for its lattice, in our DFT code (8 atoms): 54 s on 16 vCPUs (AMD EPYC).", "PBEsol single point, with a search for lower electronic states, in our DFT code, 2 runs (96 atoms): 165 to 220 s each on 8 vCPUs (AMD EPYC).", "RPBE stresses of the perfect crystal, for its lattice, in our DFT code (8 atoms): 49 s on 16 vCPUs (AMD EPYC).", "RPBE single point, with a search for lower electronic states, in our DFT code, 2 runs (96 atoms): 156 to 245 s each on 8 vCPUs (AMD EPYC).", "r²SCAN single point, with a search for lower electronic states, in our DFT code, 2 runs (160 atoms): 39 to 70 s each on one H200.", "r²SCAN single point, with a search for lower electronic states, in our DFT code, 2 runs (160 atoms): 567 to 880 s each on 16 vCPUs (AMD EPYC).", "PBEsol single point, with a search for lower electronic states, in our DFT code (160 atoms): 312 s on 16 vCPUs (AMD EPYC).", "PBEsol single point, with a search for lower electronic states, in our DFT code, 2 runs (160 atoms): 21 to 27 s each on one H200.", "RPBE single point, with a search for lower electronic states, in our DFT code (160 atoms): 330 s on 16 vCPUs (AMD EPYC).", "RPBE single point, with a search for lower electronic states, in our DFT code, 2 runs (160 atoms): 23 to 34 s each on one H200.", "r²SCAN relaxation in our DFT code (160 atoms): 13 s on one H200.", "r²SCAN relaxation in our DFT code, 4 runs (160 atoms): 204 to 338 s each on 16 vCPUs (AMD EPYC).", "r²SCAN relaxation in our DFT code (160 atoms): 14 s on one H100.", "r²SCAN single point, with a search for lower electronic states, in our DFT code (160 atoms): 74 s on one H100.", "PBEsol single point, with a search for lower electronic states, in our DFT code (160 atoms): 29 s on one H100.", "RPBE single point, with a search for lower electronic states, in our DFT code (160 atoms): 32 s on one H100."]}